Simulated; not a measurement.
{"formula": "CdSe", "space_group": "Fm-3m", "property": "phonon spectrum", "method": {"name": "harmonic phonons by finite displacements in r²SCAN", "program": "Our DFT code for the forces and phonopy 4.13 for the interpolation, with our own scripts for the force constants and sums", "known_error": "In our tests of r²SCAN, 11 of 136 crystals with a measured structure had an imaginary mode, and in 7 crystals whose lowest mode was at 20i to 73i cm⁻¹, VASP's lay within 9 cm⁻¹ of it."}, "notes": ["The force constants are from frozen waves at 6 distinct wavevectors, on a superlattice that is at least 11 Å across.", "The electrons are smeared by 0.15 eV, which weakens any anomaly that comes from the Fermi surface.", "The zone's boundary is listed only where a wave doubles the cell.", "In a metal an imaginary mode can depend on the functional: in our test on a compound without moments, one of about 70i cm⁻¹ in r²SCAN was a real 75 in PBEsol.", "The k-points can move a metal's low modes far: in our tests a denser mesh raised one by half in one metal, and made a large imaginary one real in another.", "The dispersion's lines are in the reciprocal axes of the conventional cell, and run from Γ up to the wave that doubles the primitive cell. A point with * is interpolated, which is least sure for the lowest branches, and can make a real mode imaginary.", "A negative frequency is an imaginary one.", "The remaining notes are on the crystal's structure and ground state.", "A real form can lie above another if it is made at high pressure or temperature. DFT can also misrank two forms, as r²SCAN puts rutile above anatase, and hcp Co above bcc."], "caution": "Some of these results are doubtful; see the notes after them.", "structure": {"cell": {"a": 5.685}, "sites": [["Cd", "4a", 0, 0, 0], ["Se", "4b", 0.5, 0.5, 0.5]], "relaxed_in": "r²SCAN", "starting_structure": "a calculated one from the Materials Project"}, "values": {"has_imaginary_modes": true, "most_imaginary_frequency_cm-1": -48, "most_imaginary_at": "L", "highest_frequency_cm-1": 166, "optical_frequencies_at_gamma_cm-1": [91, 91, 91], "frequencies_at_zone_boundary_cm-1": {"L": [-48, -48, 84, 84, 143, 165], "X": [44, 44, 66, 125, 125, 158]}, "dispersion_cm-1": {"(ζ, 0, 0)": {"ζ = 0": [0, 0, 0, 91, 91, 91], "ζ = 1/4*": [26, 26, 58, 97, 97, 121], "ζ = 1/2": [40, 40, 99, 111, 111, 149], "ζ = 3/4*": [44, 44, 95, 122, 122, 154], "ζ = 1": [44, 44, 66, 125, 125, 158]}, "(ζ, ζ, 0)": {"ζ = 0": [0, 0, 0, 91, 91, 91], "ζ = 1/4*": [23, 36, 78, 93, 104, 138], "ζ = 1/2": [-26, 56, 83, 117, 132, 156], "ζ = 3/4*": [47, 64, 93, 107, 144, 151], "ζ = 1": [44, 44, 66, 125, 125, 158]}, "(ζ, ζ, ζ)": {"ζ = 0": [0, 0, 0, 91, 91, 91], "ζ = 1/8*": [20, 20, 52, 94, 94, 116], "ζ = 1/4*": [28, 28, 93, 93, 95, 152], "ζ = 3/8*": [-26, -26, 85, 85, 128, 166], "ζ = 1/2": [-48, -48, 84, 84, 143, 165]}}, "density_of_states": {"bin_width_cm-1": 10, "percent_of_modes": [0, 1, 3, 4, 8, 7, 7, 3, 11, 8, 7, 9, 8, 4, 2, 9, 6], "percent_imaginary": 2.9}, "mean_frequency_cm-1": null, "zero_point_energy_meV_per_atom": null, "vibrational_entropy_J_per_K_mol_atoms": null, "isochoric_heat_capacity_J_per_K_mol_atoms": null}, "measured": ["Measured on CdSe (wurtzite, P63mc): zone-centre TO phonon 166 cm⁻¹ (A1 (E parallel to c)).", "Measured on CdSe (P63mc): zone-centre TO phonon 20.6 meV (300 K).", "Measured on CdSe (P63mc): zone-centre TO phonon 170 cm⁻¹."], "ground_state": {"method": "r²SCAN", "program": "our DFT code", "energy_above_hull_meV_per_atom": 104, "magnetic_order": "none"}, "notes_on_the_results": {"notes": ["The imaginary modes weren't calculated again with more k-points, although too few can make one where the bands are steep.", "There are imaginary modes at 2 of the 6 wavevectors that were calculated. The lowest calculated mode is 48i cm⁻¹ at L. It has 100% of its kinetic energy on Se, and moves the atoms mostly across the wavevector. Se moves furthest. So the crystal, as calculated, would distort at 0 K, unless zero-point motion prevents it. Heat can make such a structure stable, which harmonic phonons can't show.", "The sums over the modes don't count as values, since they need every mode to be real. With every imaginary mode, which is 2.9% of all, taken as a real one of the same size, the sums over the zone give a mean frequency of 94 cm⁻¹, a zero-point energy of 17.5 meV per atom, and at 298 K an entropy of 48.1 and a heat capacity of 24.4 J/(K·mol of atoms).", "It's calculated as a metal, without LO–TO splitting, so if the real crystal has a gap, the top of each band of modes may be too low.", "The remaining notes are on the crystal's structure and ground state.", "The crystal lies 104 meV per atom above another structure of this formula, a measured one (COD 9016056) in space group P6_3mc.", "The ground state's bands, in r²SCAN, touch or overlap only slightly, and that functional can close a real gap."]}, "run_times": {"this_property": ["Our DFT code, r²SCAN single point (2 atoms, 6,912 k-points): 9 s on 4 vCPUs (AMD EPYC).", "Our DFT code, r²SCAN single point, 8 runs: from 18 s (4 atoms, 3,456 k-points) to 1.9 min (8 atoms, 1,728 k-points) on 16 vCPUs (AMD EPYC), summing to 7.2 min.", "phonopy, phonon spectrum and thermal properties from given force constants (2 atoms): 1 s on 4 vCPUs (AMD EPYC).", "phonopy, phonon density of states from given force constants (2 atoms): 2 s on 4 vCPUs (AMD EPYC).", "phonopy, phonon dispersion from given force constants (2 atoms): 2 s on 4 vCPUs (AMD EPYC).", "Together these used 1.9 vCPU-hours."]}}